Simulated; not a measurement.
{"formula": "BS2", "space_group": "P2_1/c", "property": "point defect", "of": {"defect": "N on S's site", "site": ["S", "4e", 0.245, 0.0329, 0.2728]}, "method": {"name": "HSE06 supercell at one k-point, with the atoms held where r²SCAN+rVV10 left them after a search in PBEsol, and corrected for its size", "program": "VASP 6.6.1, with our DFT code for the band gap and the permittivities, and pydefect 0.10.1 for the correction"}, "notes": ["Only the nearest neighbours are listed, so longer bonds may be left out.", "The remaining notes are on the crystal's structure and ground state.", "The gap in r²SCAN+rVV10 is typically 20 to 30% too narrow, by our tests."], "caution": "Some of these results are doubtful; see the notes after them.", "values": {"host_band_gap_eV": 3.27, "stable_charges": [0, -1], "transition_levels": [{"charges": "0/-1", "above_valence_band_eV": 1.11, "below_conduction_band_eV": 2.16}]}, "structure": {"cell": {"a": 6.806, "b": 10.544, "c": 7.683, "beta": 117.68}, "sites": [["B", "4e", 0.02, 0.1344, 0.2516], ["B", "4e", 0.1728, 0.6334, 0.7655], ["S", "4e", 0.0832, 0.1977, 0.759], ["S", "4e", 0.2451, 0.5857, 0.2753], ["S", "4e", 0.245, 0.0329, 0.2728], ["S", "4e", 0.3886, 0.7393, 0.7845]], "relaxed_in": "r²SCAN+rVV10", "starting_structure": "a calculated one from the Materials Cloud three-dimensional crystals database, as copied in the data set Massive Atomic Diversity"}, "ground_state": {"method": "r²SCAN+rVV10", "program": "our DFT code", "energy_above_hull_meV_per_atom": 0, "magnetic_order": "none"}, "notes_on_the_results": {"notes": ["Charges from +1 to −1 were calculated, in a supercell of 72 atoms whose images lie 10.5 Å apart. There, at one mean-value k-point, away from Γ, VASP relaxed eleven defect structures with PBEsol, and then, with r²SCAN+rVV10, the best at each charge that the defect held. A relaxation stops, often at its first step in the second functional, once it is predicted to gain under 4 meV more in the first or 8 meV in the second, and that gain is counted. One that runs out of steps may have up to 50 meV left. The size correction (after Kumagai and Oba) uses a static permittivity of 2.9 to 6.7 by axis. Of three sites it is on the one that is lowest at a charge of −1, by 0.17 and 0.67 eV in PBEsol. Its other charges were started only there, and on another site its levels may differ. Of the four sites that S has, only three were calculated.", "VASP then ran HSE06 on two of the defect's structures and on the perfect cell, with the atoms held. Those are the states that were stable in r²SCAN or might become so, and the hybrid hasn't tested any other charge. The valence-band top is the perfect cell's highest level, moved by r²SCAN's step from its k-point to the true top, and the gap of 3.3 eV is HSE06's by our DFT code.", "As the Fermi level rises through the gap, the defect's charge goes from 0 to −1. (0/−1) lies 1.11 eV above the valence-band top and 2.16 eV below the conduction-band bottom. No positive state was found to be stable in the gap.", "Counting from the valence-band top, the study from r²SCAN+rVV10's energies, in the same gap, has (0/−1) at 1.22 eV.", "At a charge of −1, it has 2 B at 1.37 Å, where S had 2 B at 1.81 Å, and lies 0.4 Å off the site. At a charge of 0, with one unpaired electron and 71% of the atoms' spin on one N and three S, it has 2 B at 1.38 Å, where S had 2 B at 1.81 Å, and lies 0.5 Å off the site.", "HSE06 often makes so wide a gap too narrow, by a few tenths of an eV or, in the widest, by over 2 eV, so levels may lie further from one edge or both than is given, and one just inside the true gap may be missed."], "on_the_method": {"known_error": "Only two deep acceptors' levels were checked, which were 0.06 and 0.13 eV deeper than measured."}}, "run_times": {"this_property": ["Our DFT code, r²SCAN single point (24 atoms, 24 k-points): 14 s on 4 vCPUs (AMD EPYC).", "Our DFT code, r²SCAN single point (24 atoms, 90 k-points): 12 s on 16 vCPUs (AMD EPYC).", "Our DFT code, r²SCAN single point with band energies, 3 runs (24 atoms, 24 k-points): from 9 s (bands at 43 k-points) to 16 s (bands at 73 k-points) on 16 vCPUs (AMD EPYC), summing to 35 s.", "Our DFT code, HSE06 single point with band energies (24 atoms, 24 k-points, bands at 3 k-points): 82 s on 32 vCPUs (AMD EPYC).", "Our DFT code, r²SCAN single point with band energies (24 atoms, 48 k-points, bands at 4 k-points): 9 s on 16 vCPUs (AMD EPYC).", "Our DFT code, r²SCAN DFPT Γ-point phonons, permittivity and Born charges with their ground state (24 atoms, 32 k-points, further k-points of its own for the field's response): 64 s on 16 vCPUs (AMD EPYC).", "pydefect, finite-size charge corrections, 11 runs: 2 to 3 s each on 4 vCPUs (AMD EPYC), summing to 27 s.", "Its runs, timed or not, include those on the perfect crystal, and the semilocal search for the defect's structures."]}}